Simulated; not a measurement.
{"formula": "Ba2UO2(PO4)2", "space_group": "P-1", "property": "band gap", "method": {"name": "HSE06, without phonons or spin–orbit coupling, but for the values that name the coupling", "program": "dft"}, "notes": ["The change that spin–orbit coupling makes to the gap is from HSE06 made self-consistent with it.", "Coordinates of k are in the reciprocal axes of the conventional cell."], "structure": {"cell": {"a": 6.755, "b": 8.674, "c": 9.163, "alpha": 105.51, "beta": 94.42, "gamma": 110.27}, "sites": [["Ba", "2i", 0.15, 0.0455, 0.2609], ["Ba", "2i", 0.1844, 0.5803, 0.8066], ["U", "2i", 0.4974, 0.7462, 0.2876], ["P", "2i", 0.2089, 0.821, 0.5298], ["P", "2i", 0.2258, 0.3086, 0.0364], ["O", "2i", 0.0019, 0.8086, 0.9617], ["O", "2i", 0.0572, 0.7212, 0.6154], ["O", "2i", 0.1426, 0.7391, 0.3517], ["O", "2i", 0.2071, 0.008, 0.5735], ["O", "2i", 0.2471, 0.5017, 0.1016], ["O", "2i", 0.2546, 0.2855, 0.8656], ["O", "2i", 0.3934, 0.2733, 0.1268], ["O", "2i", 0.4421, 0.834, 0.5619], ["O", "2i", 0.4133, 0.388, 0.6269], ["O", "2i", 0.4298, 0.8676, 0.1735]], "relaxed_in": "r²SCAN", "starting_structure": "a measured one from the Crystallography Open Database"}, "values": {"band_gap_eV": 4.23, "gap_type": "direct", "valence_top_at": "zone-boundary point k = (0.5, 0, 0)", "conduction_bottom_at": "zone-boundary point k = (0.5, 0, 0)", "least_direct_gap_eV": 4.23, "band_gap_with_spin_orbit_eV": 3.99, "gap_type_with_spin_orbit": "indirect, but nearly direct", "least_direct_gap_with_spin_orbit_eV": 4.0}, "ground_state": {"method": "r²SCAN", "program": "dft", "energy_above_hull_meV_per_atom": 0, "band_gap_eV": 2.52, "band_gap_with_spin_orbit_eV": 2.29, "magnetic_order": "none"}, "notes_on_the_results": {"notes": ["The conduction bands are as low at the zone-boundary point k = (0, 0, 0.5), to within 0.01 eV.", "A uranyl group also absorbs light from about 2.5 eV (Skrodzki et al., 2018, Sci. Rep. 8, 11629), by an excitation within the group, which a band gap leaves out."]}, "run_times": {"this_property": ["HSE06 single point with band energies (30 atoms, 36 k-points, bands at 6 k-points): 6.8 min on 32 vCPUs (AMD EPYC).", "HSE06 single point with band energies (30 atoms, 12 k-points, bands at 3 k-points): 3.4 min on 16 vCPUs (AMD EPYC).", "HSE06+SOC single point with band energies (30 atoms, 12 k-points, bands at 3 k-points): 21 min on 32 vCPUs (AMD EPYC).", "Together these used 16 vCPU-hours."]}}